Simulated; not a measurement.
{"formula": "Ca2CoNi3Ge4", "space_group": "P-4m2", "property": "relaxed structure and formation energy", "method": {"name": "r²SCAN", "program": "dft", "known_error": "On magnetic metals in our tests, it missed measured formation enthalpies by 0.08 eV per atom and volumes by 2% on average. Its competing phases and elements may have used any of our builds. Put on one zero, their energies agreed within 0.13 meV per atom in nine of ten, but about one magnetic run in fifty ended in another state."}, "notes": ["A learned potential took the relaxation's first steps, and DFT finished it. No distortion of lower symmetry was looked for, except any that an order of spins or orbitals brings, so the crystal may be unstable against one.", "The hull is built from a list of measured and predicted phases of these elements, in the same method. Most of those were relaxed by a learned potential and then loosely by DFT, which in a few left the potential's cell as it was.", "In our tests the cohesive energies of 22 transition metals missed by 0.4 eV per atom on average, and a compound carries its elements' errors in proportion.", "The states at the Fermi level are averaged over about 0.1 eV.", "A label such as Ni1 counts that element's sites, in the structure's order.", "r²SCAN puts the magnetic metals Cr, Fe and Co too low in energy beside many of their compounds, so one that has been made can seem unstable, most of all where that element is among its competing phases. In our tests, the formation energies of CoSb, Co₂P, Zr₂Co, HfCo₂, FeGe, FeSi and Cr₃Si lay about 0.1 to 0.2 eV per atom above measured ones, but those of Pt's alloys with Cr or Fe (CrPt₃, FePt, FePt₃ and Fe₃Pt) lay about as far below.", "r²SCAN can give a metal moments that are too large, or that the real one lacks, and can choose the wrong order."], "values": {"formation_energy_eV_per_atom": -0.495, "energy_above_hull_meV_per_atom": 29, "cohesive_energy_eV_per_atom": 4.33, "band_gap_eV": 0.0, "states_at_fermi_level_per_eV_per_atom": 0.44, "unenhanced_sommerfeld_coefficient_mJ_per_K2_per_mol_of_atoms": 1.03, "density_g_per_cm3": 6.25, "volume_Å3_per_atom": 16.1, "magnetic_order": "antiferromagnetic", "kind_of_order_is_decided_in_this_method": true, "net_moment_μB_per_formula_unit": 0.0, "dimensions_of_bonding": 3, "is_polar": false, "nearest_neighbours_Å": {"Co–Ge": 2.37, "Ni–Ge": 2.37, "Ca–Ge": 3.11}, "neighbours": {"Ca": "8 Ge (4 at 3.11 and 4 at 3.18 Å), 6 Ni (4 at 3.11 and 2 at 3.17 Å) and 2 Co at 3.17 Å [1 more Ge at 3.65 Å]", "Co": "4 Ge at 2.37 Å, 4 Ni at 2.87 Å and 4 Ca at 3.17 Å", "Ni1": "4 Ge at 2.37 Å, 4 Co at 2.87 Å and 4 Ca at 3.17 Å", "Ni2": "5 Ge (4 at 2.38 and 1 at 2.41 Å) and 4 Ca at 3.11 Å", "Ge1 and Ge2": "4 Ni at 2.38 Å, 4 Ge at 2.87 Å and 4 Ca at 3.18 Å [distorted cuboctahedron]", "Ge3": "2 Co at 2.37 Å, 3 Ni (2 at 2.37 and 1 at 2.41 Å) and 4 Ca at 3.11 Å [1 more Ca at 3.65 Å]"}, "shortest_distances_of_other_pairs_Å": {"Ni–Ni": 3.8}, "lowest_mixture_of_other_formulas": [{"formula": "CaNi2Ge2", "space_group": "I4/mmm", "share_of_atoms": 0.75, "formation_energy_eV_per_atom": -0.557, "structure_is_from": "the Materials Project"}, {"formula": "CaCo2Ge2", "space_group": "I4/mmm", "share_of_atoms": 0.25, "formation_energy_eV_per_atom": -0.398, "structure_is_from": "the Materials Project"}], "energy_above_that_mixture_meV_per_atom": 23}, "structure": {"cell": {"a": 4.061, "c": 9.764}, "sites": [["Ca", "2g", 0, 0.5, 0.2488], ["Co", "1a", 0, 0, 0], ["Ni", "1b", 0.5, 0.5, 0], ["Ni", "2g", 0, 0.5, 0.6278], ["Ge", "1c", 0.5, 0.5, 0.5], ["Ge", "1d", 0, 0, 0.5], ["Ge", "2g", 0, 0.5, 0.8744]], "relaxed_in": "r²SCAN", "before_relaxation": {"source": "a calculated one from the Alexandria database", "space_group": "P-4m2", "cell": {"a": 4.046, "c": 10.044}, "sites": [["Ca", "2g", 0, 0.5, 0.2508], ["Co", "1a", 0, 0, 0], ["Ni", "1b", 0.5, 0.5, 0], ["Ni", "2g", 0, 0.5, 0.6321], ["Ge", "1c", 0.5, 0.5, 0.5], ["Ge", "1d", 0, 0, 0.5], ["Ge", "2g", 0, 0.5, 0.8724]]}}, "notes_on_the_results": {"notes": ["The formation energy is relative to fcc Ca, ferromagnetic fcc Co (lower in r²SCAN than its usual form), ferromagnetic fcc Ni and diamond Ge.", "The crystal lies 29 meV per atom above another structure of this formula, one from our own calculations in space group P-4m2 too but with its atoms arranged differently. That structure has a formation energy of −0.523 eV per atom and 16.4 Å³ per atom, and is listed with 10 atoms in its primitive cell. On its own mesh of k-points, that structure's gap is zero in r²SCAN."]}, "run_times": {"relaxation_and_ground_state": ["The learned potential PET-OMat, first guess at the structure, which DFT may not use (10 atoms): 9 s on 4 vCPUs (AMD EPYC).", "r²SCAN single point, 9 runs: from 7 s (10 atoms, 196 k-points, light settings) to 58 s (20 atoms, 108 k-points, spin-polarised, light settings) on 4 vCPUs (AMD EPYC), summing to 3.8 min.", "r²SCAN single point, 5 runs (spin-polarised): from 15 s (10 atoms, 576 k-points) to 39 s (40 atoms, 49 k-points, light settings) on 16 vCPUs (AMD EPYC), summing to 2.5 min.", "r²SCAN relaxation, 2 runs (spin-polarised): 23 s (10 atoms, 256 k-points, 5 steps) and 37 s (20 atoms, 147 k-points, 4 steps) on 16 vCPUs (AMD EPYC).", "r²SCAN single point with band energies (20 atoms, 288 k-points, bands at 87 k-points, spin-polarised): 91 s on 16 vCPUs (AMD EPYC).", "Together these used 95 vCPU-minutes."]}}